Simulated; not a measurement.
{"formula": "La3Pd", "space_group": "Cmcm", "property": "orbital make-up of the electronic states", "method": {"name": "r²SCAN, with Löwdin's projections of the states", "program": "our DFT code", "known_error": "In our tests on 61 crystals, our DFT code and VASP agreed within 0.05 eV on a centre and 1 point on a share nine times in ten, but another choice of orbitals often changes a share by 10 to 60% of itself, and typically moves a centre by 0.1 eV, or by 0.3 for an early metal's d and 0.7 for a metal's p."}, "notes": ["Our DFT code projects the states on free atoms' orbitals, made orthogonal by Löwdin's method, and our own script averages over energy, so counts and shares are approximate.", "A shell's centre is the mean energy of the middle 80% of its filled states, over all its element's atoms, and its marks are the means around their 10% and 90% points. Its count includes its share of the bonds, so a formally empty shell has one too.", "Energies are from the Fermi level, and states are counted down to −12 eV, or −17 for La 5d. A shell may have gaps between its marks, so its centre is a mean and needn't be a level. Weight in a distant band can pull a mark far out, and the centre too.", "Densities of states are of both spins, and are converged to about 5%, except beside narrow peaks and in dips. Those at the Fermi level are averaged over about 0.1 eV, so beside a steep edge they take in its tail.", "The rest of the states lies in shells that aren't named, such as most elements' outer s, or in no orbital, as between the atoms. Most metals' empty p shells aren't projected on, so their neighbours' counts and shares take in part of that weight.", "The d shell of La is wide enough to take in part of the neighbours' states, so its weight in the filled states and at the Fermi level can be too high.", "The f shell of La is empty in the free atom, so its count is mixed in from other states, and its weight in the filled states and at the Fermi level depends much on the projection."], "caution": "The crystal's structure or ground state is in some doubt; see the notes after the results.", "values": {"filled_shells": {"La 5d": {"electrons_per_atom": 2.2, "centre_eV": -1.17, "lower_mark_eV": -3.3, "upper_mark_eV": -0.2}, "La 4f": {"electrons_per_atom": 0.1, "centre_eV": -1.23, "lower_mark_eV": -3.5, "upper_mark_eV": -0.1}, "Pd 4d": {"electrons_per_atom": 9.2, "centre_eV": -3.45, "lower_mark_eV": -3.7, "upper_mark_eV": -3.1}}, "states_at_the_fermi_level_per_eV_per_atom": 1.24, "mean_states_per_eV_per_atom_in_ranges_from_the_fermi_level": {"−1.5 to 0 eV": 1.06, "−0.3 to 0 eV": 1.29, "0 to 0.3 eV": 1.09, "0 to 1.5 eV": 1.42}, "shares_at_the_fermi_level_percent": {"La 5d": 78, "La 4f": 7, "Pd 4d": 3, "the rest": 12}, "states_at_the_fermi_level_per_eV_per_atom_of_its_element": {"La 5d": 1.29, "La 4f": 0.12, "Pd 4d": 0.15}}, "structure": {"cell": {"a": 3.966, "b": 12.531, "c": 10.291}, "sites": [["La", "4c", 0, 0.08, 0.25], ["La", "8f", 0, 0.3617, 0.061], ["Pd", "4c", 0, 0.7734, 0.25]], "relaxed_in": "r²SCAN", "starting_structure": "a calculated one from the Alexandria database"}, "ground_state": {"method": "r²SCAN", "program": "our DFT code", "energy_above_hull_meV_per_atom": 23, "magnetic_order": "ferrimagnetic"}, "notes_on_the_results": {"notes": ["Within 1.5 eV of the Fermi level the density of states, per eV and atom and averaged over about 0.1 eV, is highest (2.12) at the upper end of that range. Within 1.5 eV of the Fermi level it is lowest (0.61) at the lower end of that range.", "The remaining notes are on the crystal's structure and ground state.", "Another structure of this formula, one built by analogy with a form of La₃Ni, in space group Pnma, lies 15 meV per atom below the crystal.", "DFT often gives a metal weak moments that the real one lacks, so this one's may not be real."]}, "run_times": {"this_property": ["Our DFT code, r²SCAN single point with density of states, 2 runs (8 atoms, 324 k-points, 2,023-point k-mesh for the density of states, spin-polarised): 1.8 to 3.0 min each on 16 vCPUs."]}}